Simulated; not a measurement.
{"formula": "MgZnSe2", "space_group": "P-4m2", "property": "vacancy", "of": {"defect": "Zn vacancy", "charge": 0}, "method": {"name": "r²SCAN+rVV10 supercell, relaxed in a fixed cell", "program": "dft", "known_error": "In 25 pure metals the vacancy's energy was 0.3 eV from the measured one on average and up to 1.1 eV off, and five vacancies other than O's in compounds with a gap were 0.2 to 1.1 eV too low; no alloy or metallic compound was checked, and of magnetic compounds only two oxides, whose O vacancies were 0.3 and 0.9 eV too high."}, "notes": ["It is in a supercell of 64 atoms that repeats every 11.6 Å.", "In the compound the chemical potential of Zn is at most its element's, and wherever it is lower, the vacancy costs less by as much.", "A hybrid might put the form with bonded anions lowest, since a functional without exact exchange favours holes that are spread out. HSE with 34.5% exact exchange and spin–orbit coupling puts the Te–Te pair of CdTe's Cd vacancy 0.52 eV under the tetrahedral form (Kavanagh et al., arXiv:2103.00984).", "Only the neutral defect was calculated, though in a crystal with a gap a charged one may cost less.", "The remaining notes are on the crystal's structure and ground state.", "The gap in r²SCAN+rVV10 is typically 20 to 30% too narrow, by our tests."], "caution": "The crystal's structure or ground state is in some doubt; see the notes after the results.", "values": {"formation_energy_with_its_atom_put_in_its_element_eV": 4.27, "the_same_with_no_atom_moved_eV": 4.35, "element_as": "hcp Zn (space group P6_3/mmc)", "change_of_net_moment_muB": 2.0}, "structure": {"cell": {"a": 4.08, "c": 5.817}, "sites": [["Mg", "1a", 0, 0, 0], ["Zn", "1c", 0.5, 0.5, 0.5], ["Se", "2g", 0, 0.5, 0.2629]], "relaxed_in": "r²SCAN+rVV10", "starting_structure": "an ordered model of a disordered alloy, made by putting other elements into a structure from the Materials Project or the Crystallography Open Database and relaxing it with the learned potential PET-OMat"}, "ground_state": {"method": "r²SCAN+rVV10", "program": "dft", "energy_above_hull_meV_per_atom": 30, "magnetic_order": "none"}, "notes_on_the_results": {"notes": ["Relaxing moves the nearest atoms: 4 Se by 0.07 Å inwards.", "The crystal's gap in r²SCAN+rVV10 is 2.43 eV, and the vacancy leaves 2.0 empty states about 0.2 eV above the valence band.", "A learned potential (PET-OMat) gave DFT its first guess, and found no other low minimum by pushing the atoms around this vacancy. Two further starting structures for DFT had a new bond between two of the vacancy's anions. Those gave no clearly lower form. Also relaxed: the same site from a starting structure with bonded anions, 0.01 eV higher (its largest move is Se's 0.83 Å, its shortest new contact is Se–Se at 2.42 Å and its highest filled level lies about 0.3 eV above the valence band); the same site from a starting structure with bonded anions, 0.37 eV higher (its largest move is Se's 0.77 Å, its shortest new contact is Se–Se at 2.46 Å and its highest filled level lies about 0.3 eV above the valence band).", "The remaining notes are on the crystal's structure and ground state.", "Another structure of this formula, one from Alexandria in space group Pna2_1, lies 6 meV per atom below the crystal."]}, "run_times": {"this_property": ["The learned potential PET-OMat, relaxations of a supercell with a vacancy (63 atoms, 1 defect position): 37 s on 16 vCPUs (Intel Xeon).", "r²SCAN+rVV10 relaxation in a fixed cell, 3 runs (63 atoms, 4 k-points): from 26 s (5 steps) to 58 s (6 steps) on 16 vCPUs (AMD EPYC), summing to 2.4 min.", "r²SCAN+rVV10 relaxation in a fixed cell, 2 runs (4 k-points): 4 s (64 atoms, 4 steps) and 5 s (63 atoms, spin-polarised, 3 steps) on one H100 GPU.", "r²SCAN+rVV10 single point, 4 runs: from 4 s (4 atoms, 64 k-points) to 83 s (63 atoms, 4 k-points, spin-polarised) on 4 vCPUs, summing to 2.8 min.", "r²SCAN+rVV10 single point, 9 runs (63 atoms): from 28 s (4 k-points, spin-polarised) to 73 s (3×3×3 k-mesh, spin-polarised) on 16 vCPUs, summing to 7.0 min.", "Together these used 2.9 vCPU-hours and 9 s of an H100.", "Its runs, timed or not, include those on the perfect crystal, but not any shared ones behind its element's energy."]}}